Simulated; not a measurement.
{"formula": "MgTa4Rh5", "space_group": "P4/mmm", "property": "plasma frequency and Fermi velocity", "method": {"name": "r²SCAN", "program": "The DFT code and BoltzTraP2 26.3.1", "known_error": "In our tests on 28 metals, its plasma frequencies missed the measured ones by 13% in the median and were mostly too high, most of all in the magnets Fe and FeSn, at 1.7 and 2.6 times the measured."}, "notes": ["BoltzTraP2 interpolated the bands from 828 irreducible k-points. The sums over the Fermi surface are at 300 K, without spin–orbit coupling. The plasma frequency is Drude's, unscreened. All electrons are taken to have one mean free path λ, which isn't calculated. Correlations that make electrons heavier are left out."], "values": {"plasma_frequency_eV": 5.66, "rms_fermi_velocity_1e5_m_per_s": 4.86, "resistivity_times_mean_free_path_1e-16_ohm_m2": 8.26, "lowest_plasma_frequency_eV": 4.98, "highest_plasma_frequency_eV": 5.97, "resistivity_times_mean_free_path_along_best_axis_1e-16_ohm_m2": 7.38, "resistivity_times_mean_free_path_along_worst_axis_1e-16_ohm_m2": 10.8}, "structure": {"cell": {"a": 2.91, "c": 18.323}, "sites": [["Mg", "1a", 0, 0, 0], ["Ta", "2g", 0, 0, 0.1918], ["Ta", "2g", 0, 0, 0.3976], ["Rh", "1d", 0.5, 0.5, 0.5], ["Rh", "2h", 0.5, 0.5, 0.0975], ["Rh", "2h", 0.5, 0.5, 0.2947]], "relaxed_in": "r²SCAN", "starting_structure": "a calculated one from the Alexandria database"}, "ground_state": {"method": "r²SCAN", "program": "dft", "energy_above_hull_meV_per_atom": 52, "magnetic_order": "none"}, "notes_on_the_results": {"notes": ["The plasma frequency is 5.97 eV in the ab plane and 4.98 along c, with a root mean square of 5.66. On their own k-mesh, these sums have 0.81 states per eV and atom at the Fermi level.", "The resistivity times λ is 7.38 × 10⁻¹⁶ Ω m² in the ab plane and 10.8 along c, with a harmonic mean of 8.26."]}, "run_times": {"this_property": ["r²SCAN single point with band energies (10 atoms, 392 k-points, bands at 63 k-points): 23 s on 4 vCPUs (Intel Xeon).", "r²SCAN single point with band energies, 6 runs (10 atoms, 392 k-points): from 7 s (bands at 156 k-points) to 62 s (bands at 828 k-points) on 16 vCPUs, summing to 1.9 min.", "BoltzTraP2, band interpolation and Boltzmann transport, 4 runs (10 atoms, 13 bands): from 9 s (63 irreducible k-points) to 14 s (828 irreducible k-points) on 4 vCPUs (Intel Xeon), summing to 43 s.", "Together these used 35 vCPU-minutes."]}}